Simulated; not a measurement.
{"formula": "La2GeI2", "space_group": "R-3m", "property": "Bader charges", "method": {"name": "r²SCAN+rVV10, with Bader's analysis of the density", "program": "our DFT code", "known_error": "In our tests on over 100 crystals, our DFT code's and VASP's mean charges of an element differed by 0.01 e in the median, and by about 0.3 e at most, in perchlorates, where our DFT code's match a calculation with all the electrons."}, "notes": ["A Bader charge is not an oxidation state: in a salt it's usually smaller, and in an alloy it also counts how the atoms share the space.", "Our own script averages the atoms' charges, and gives any maximum of the density on a bond between two like atoms of a non-metal or metalloid to those atoms.", "The values leave out spin–orbit coupling."], "caution": "The crystal's structure or ground state is in some doubt; see the notes after the results.", "structure": {"cell": {"a": 4.47, "c": 32.493}, "sites": [["La", "6c", 0, 0, 0.3851], ["Ge", "3a", 0, 0, 0], ["I", "6c", 0, 0, 0.2183]], "relaxed_in": "r²SCAN+rVV10", "starting_structure": "a measured one from the Crystallography Open Database"}, "values": {"mean_charges_e": {"La": 1.64, "Ge": -1.91, "I": -0.69}, "mean_basin_volumes_Å3": {"La": 24.2, "Ge": 38.3, "I": 50.0}}, "ground_state": {"method": "r²SCAN+rVV10", "program": "our DFT code", "energy_above_hull_meV_per_atom": 0, "magnetic_order": "none"}, "notes_on_the_results": {"notes": ["The remaining notes are on the crystal's structure and ground state.", "At its size, the gap in r²SCAN+rVV10 is typically 20 to 40% too narrow, by our tests, and can be under half the real one."]}, "run_times": {"this_property": ["Our DFT code, r²SCAN+rVV10 single point with Bader charges (5 atoms, 338 k-points): 18 s on 4 vCPUs (AMD EPYC)."]}}